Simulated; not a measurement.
{"formula": "CeYAsO2", "space_group": "I4mm", "property": "a calculation that gave no result", "of": {"calculation": "a core-hole calculation", "settings": {"element": "As", "functional": "hse06"}}, "method": {"name": "a core-hole calculation in HSE06, for the crystal as relaxed in r²SCAN", "program": "dft"}, "caution": "The crystal's structure or ground state is in some doubt; see the notes after the results.", "structure": {"cell": {"a": 3.824, "c": 12.193}, "sites": [["Ce", "2a", 0, 0, 0], ["Y", "2a", 0, 0, 0.3023], ["As", "2a", 0, 0, 0.6466], ["O", "4b", 0, 0.5, 0.3991]], "relaxed_in": "r²SCAN", "starting_structure": "a calculated one from the Alexandria database"}, "ground_state": {"method": "r²SCAN", "program": "dft", "energy_above_hull_meV_per_atom": 55, "magnetic_order": "none"}, "notes_on_the_results": {"notes": ["The DFT code gave no binding energy, since with the hole the supercell's moments or occupations changed by more than it allows for a hole.", "The remaining notes are on the crystal's structure and ground state.", "In r²SCAN, a gap as narrow as this crystal's is often half the real one, or less."]}, "run_times": {"this_calculation": ["HSE06 single point (5 atoms, 72 k-points): 17 s on 16 vCPUs (AMD EPYC).", "r²SCAN DFPT permittivity and Born charges with their ground state (5 atoms, 400 k-points, 800-point k-mesh for the field's response in a reduced basis, 5,200-point k-mesh for the sum of the electric susceptibility): 1.7 min on 16 vCPUs (AMD EPYC).", "HSE06 ΔSCF core-level binding energy from a ground state and a spin-polarised core-hole run, with its final state rejected (45 atoms, 2×2×2 k-mesh): 92 min on 16 vCPUs (AMD EPYC).", "Together these used 25 vCPU-hours."]}}